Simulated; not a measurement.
{"film": "hydrogenated amorphous silicon carbonitride (SiCN:H) with 21% H", "gas": "O₂", "method": "Plane-wave PAW DFT in VASP 6.6.1, at Γ, in fixed periodic cells with one neutral molecule or atom of the gas. The learned potential PET-MAD-S 1.6, with D3, proposed the sites and paths, and chose the optimiser's steps. It knows no spin, so it was shown N₂ in place of O₂. The search can therefore miss places where O₂ takes an electron from the film or reacts with it. Any structure here was then relaxed on r²SCAN+rVV10's own forces, with a cutoff of 400 eV and VASP's standard PAW datasets for most non-metals. Those settings also gave the vibrations, and leave multiple bonds such as N₂'s about 1% too long. Energies are single points at those structures, with more accurate datasets and a cutoff of 600 eV, in r²SCAN+rVV10, rev-vdW-DF2, PBE0-D3(BJ) and r²SCAN. The last lacks long-range dispersion, and any of them may prefer another site or path than the first's. O₂ is held in its triplet. Energies have no zero-point or thermal term, unless they say so.", "cells": "The film is modelled by 5 periodic cells, with no surface, which were chosen from 12 for a low energy and a wide gap. Each was built from chosen groups, with no dangling bond, by Wooten, Winer and Weaire's bond switching on our own rough springs, at a chosen 2.35 g/cm³, so its chemistry is assumed, and a deposited film has more defects. The learned potential PET-MAD-S 1.6 then relaxed each, with or without a brief anneal, and kept whichever of 60 or more local disturbances lowered it, and r²SCAN+rVV10 relaxed it to zero stress. Relaxing them broke a few bonds in four of the five, so their gaps may be those of defects. This case tried 5 of them, with their atoms relaxed again in VASP.", "check_against_measurements": "This case has no verdict of its own. r²SCAN+rVV10's medians, with zero-point energy, were compared with measurements by marks that were set beforehand. Plain, melt-quenched amorphous SiO₂ passes, against silica glass. For He, Ne, H₂, O₂, Ar and N₂ the barriers to diffusion are off by 0.11 eV (14%) on average, and the permeabilities, at 200 to 1,000 °C, by a factor of 5. With Kr too, the permeabilities' activation energies are off by 0.16 eV (19%). Ar's barriers are too high, and O₂'s and N₂'s too low. SiO₂ of ordinary density that was built by bond switching is too open: its permeabilities are about 30 times too high, and their activation energies just miss their mark of 25%. A looser set of four barriers to diffusion, whose real films may differ from these cells, is off by 44%, and misses its mark of 35%. He's in amorphous ZrSiO₄ is within 1%, and water's is too low by under 10% in SiO₂ and by about a quarter in porous SiCOH, but H₂'s in hydrogenated carbon is six times too high. Against membranes that probably have pores or defects, with no mark, the activation energies of He and H₂ in SiC:H are six to eight times too high, and in the most methylated SiCOH, He's is about 20% too high and CO₂'s a third of the measured one. So a deposited film may pass a gas far more easily than these cells do.", "known_errors": "These are of the barrier to permeation in r²SCAN+rVV10, with percentages of the values' mean size. A case's cells scatter by 0.42 eV (37%) on average, as a standard deviation, so a median of five is itself rough. In cells of 22 films, nearly all of light elements, eight k-points or single points in a second code (our DFT code) each moved it by under 0.01 eV (under 1%) on average. Relaxing at the final settings moved it by 0.02 eV (1%), mostly through one cell that fell by a fifth. In the learned potential, eight copies of the cell with one molecule lowered it by 0.04 eV (3%) on average, and by up to 0.12 eV, in the 20 that converged. A harder search from another seed gave the same value, to 0.03 eV, in 24 of 28 cells, a lower one in two, a higher one in one, and no path in one. ", "film_alone": {"atoms_in_a_cell": {"Si": 46, "N": 32, "C": 26, "H": 28}, "density_g_per_cm3": 2.45, "median_gap_at_Γ_eV": {"r²SCAN+rVV10": 1.91, "rev-vdW-DF2": 1.65, "PBE0-D3(BJ)": 3.42, "r²SCAN": 1.92}}, "definitions": "A cell's path is the lowest that was found on which the gas can go on without end, in any one direction, through the periodic film. A window is a narrow place between two voids, and a top is a maximum of the energy along a path. The barrier to permeation is the highest top's energy minus the free gas's, and is negative where the whole path lies below that. The barrier to diffusion is that top's energy minus the cell's lowest site's, for a gas that has come to equilibrium among the sites. The gas has to stay whole, with no new covalent bond, though it may bind to a metal's ion, and H₂O, NH₃, HF and H₂ to any cation. Nothing here includes pinholes, cracks, grain boundaries, pores wider than a cell or transport after a reaction, any of which can carry far more in a real film. The potential searched the windows, dropping any hop in which the gas reacts, and it alone shows that a path joins up. DFT converged those of its tops that could be the highest, and their rivals, and then relaxed to both sides of the highest. A ring is a loop of the film's bonds at that top. The gas is followed in straight lines from the top to the minima on both sides, and may cross the smallest ring well before or after the top, which counts only if that ring is still whole. A larger ring is also named if one was found around the gas at the top. A top's lowest vibration is taken for the one along the path, and is left out. The gas's vibrations are harmonic, with the film held. One whose force constant is negative or under 0.05 eV/Å² is listed as soft, and is raised to that wherever it's used. The film's strain energy is that of its atoms as they stand, with the gas taken away, minus the relaxed film's. Two of the film's atoms count as bonded up to 0.33 Å beyond their covalent radii's sum, but not a metal to a metal, Si or Ge, nor two cations that only share an edge. A bond is listed as broken or made only if their distance also changes by more than 0.5 Å.", "cells_with_a_value": 3, "doubts": ["Some of these results are doubtful; see the notes after them."], "median_barrier_to_permeation_eV": {"r²SCAN+rVV10": 1.14, "rev-vdW-DF2": 1.16, "PBE0-D3(BJ)": 1.29, "r²SCAN": 1.41}, "methods_with_dispersion_agree_on_that": {"on_the_sign": true, "spread_eV": 0.15, "as_a_percent_of_r²SCAN+rVV10's": 13}, "median_barrier_to_diffusion_eV": {"r²SCAN+rVV10": 1.47, "rev-vdW-DF2": 1.47, "PBE0-D3(BJ)": 1.53, "r²SCAN": 1.5}, "r²SCAN+rVV10's_medians_with_the_gas's_zero-point_energy_eV": {"permeation": 1.18, "diffusion": 1.5}, "rough_permeability": {"about": "By transition-state theory at each cell's highest top alone: (kT/h) × (q_top/q_gas) × exp(−E/kT) × L²/(3V) ÷ RT. E is the barrier to permeation with no zero-point energy, L the path's repeat and V the cell's volume. q_top is the partition function of the gas's vibrations there, less the lowest, and q_gas the free ideal gas's in a unit volume, both from the bottoms of their wells. Every method takes r²SCAN+rVV10's vibrations. For a dilute gas, the flux through a film is this times the difference in pressure, divided by the thickness. It leaves out other paths and tops, tunnelling, the film's own motion and any change in the film on heating. It's therefore uncertain by a power of ten at best, and by many where the barrier is high, the film is cold or the cells differ.", "median_log10_of_mol_per_m_s_Pa": {"25 °C": {"r²SCAN+rVV10": -35.4, "rev-vdW-DF2": -35.8, "PBE0-D3(BJ)": -38.0, "r²SCAN": -39.9}, "200 °C": {"r²SCAN+rVV10": -28.0, "rev-vdW-DF2": -28.3, "PBE0-D3(BJ)": -29.6, "r²SCAN": -30.9}, "400 °C": {"r²SCAN+rVV10": -24.2, "rev-vdW-DF2": -24.4, "PBE0-D3(BJ)": -25.3, "r²SCAN": -26.2}}, "r²SCAN+rVV10's_in_each_cell": {"25 °C": [-47.0, -35.4, -21.5], "200 °C": [-35.4, -28.0, -19.0], "400 °C": [-29.5, -24.2, -17.7]}}, "by_cell": {"cell 1": {"search": "The potential tried 71 windows and relaxed 13 hops among 17 sites, in 17,746 force calls. The path repeats after 11.3 Å. DFT was run at 1 of its 5 tops, and at 0 of rival paths.", "highest_top": {"energy_above_the_free_gas_eV": {"r²SCAN+rVV10": 1.81, "rev-vdW-DF2": 1.91, "PBE0-D3(BJ)": 1.9, "r²SCAN": 2.06}, "r²SCAN+rVV10": {"it_is": "a converged saddle", "zero-point_energy_above_the_free_gas's_eV": 0.05, "gas's_wavenumbers_per_cm": [180, 210, 290, 330, 1430], "gas's_bonds_Å": [1.238], "nearest_contacts_Å": "O···H 1.74, O···H 1.92, O···H 1.99, O···H 2.10, O···H 2.13, O···H 2.16", "gas's_Bader_charge": -0.19, "gas's_share_of_its_free_spin": 0.89, "from_its_centre_to_the_untouched_film's_nearest_atom_Å": 1.37, "film's_largest_move_Å": "H 0.90", "film's_strain_energy_eV": 0.7, "film's_bonds_changed": "none", "gas's_atoms_from_its_centre_Å": "O 0.51 0.33 -0.13; O -0.51 -0.33 0.13", "film's_atoms_within_4_Å_of_that_centre": "H 0.44 0.47 1.79; H -0.46 -0.07 -1.95; H -1.65 0.60 1.06; H -0.59 -1.54 -1.46; H -0.44 1.63 -1.53; H -0.64 -1.99 1.50; C -0.51 0.93 -2.37; H 2.68 -0.21 0.15; C 0.26 -2.20 -1.63; C 2.68 -1.27 -0.12; N -2.40 1.21 1.38; C 0.04 -2.83 1.38; Si 1.97 -1.57 -1.90; Si 0.47 1.52 2.75; Si 1.95 -2.50 1.17; Si 0.18 -3.49 -0.31; H 2.52 1.98 -1.56; Si 1.11 1.09 -3.28; N 2.17 -0.32 -3.08; Si -2.29 1.12 -2.89; N 0.33 3.18 2.23; Si -3.17 2.29 0.24"}}, "barrier_to_diffusion_eV": {"r²SCAN+rVV10": 1.89, "rev-vdW-DF2": 1.95, "PBE0-D3(BJ)": 1.77, "r²SCAN": 1.85}, "the_step_across_that_top_in_r²SCAN+rVV10": {"gas's_move_Å": 5.9, "film's_largest_move_Å": 0.3, "smallest_ring_found_that_the_gas_passes_through": "Si₉C₄N₅", "top_above_the_minima_on_its_two_sides,_at_the_relaxations'_settings_eV": [1.32, 1.89]}}, "cell 3": {"search": "The potential tried 71 windows and relaxed 17 hops among 20 sites, in 20,045 force calls. The path repeats after 10.7 Å. DFT was run at 2 of its 3 tops, and at 1 of rival paths.", "highest_top": {"energy_above_the_free_gas_eV": {"r²SCAN+rVV10": 1.14, "rev-vdW-DF2": 1.16, "PBE0-D3(BJ)": 1.29, "r²SCAN": 1.41}, "r²SCAN+rVV10": {"it_is": "a converged saddle", "zero-point_energy_above_the_free_gas's_eV": 0.04, "gas's_wavenumbers_per_cm": [130, 160, 280, 310, 1440], "gas's_bonds_Å": [1.245], "nearest_contacts_Å": "O···H 1.87, O···H 1.98, O···H 2.16, O···H 2.54, O···N 2.56, O···N 2.63", "gas's_Bader_charge": -0.24, "gas's_share_of_its_free_spin": 0.88, "from_its_centre_to_the_untouched_film's_nearest_atom_Å": 1.68, "film's_largest_move_Å": "H 0.37", "film's_strain_energy_eV": 0.5, "film's_bonds_changed": "none", "gas's_atoms_from_its_centre_Å": "O 0.56 0.25 -0.06; O -0.56 -0.25 0.06", "film's_atoms_within_4_Å_of_that_centre": "H 1.56 -1.18 0.61; H -1.26 -0.29 -1.79; H 0.97 1.22 -1.95; H -1.15 1.80 -1.31; N -1.16 2.20 -0.38; Si 1.02 -2.53 0.71; N -0.60 -2.50 1.43; N -1.09 -0.84 -2.63; H 1.36 -2.08 -1.65; Si -0.64 1.05 2.72; Si 0.26 2.96 0.34; C 0.63 2.30 2.07; H 1.59 1.78 2.21; C 0.74 -2.94 -1.34; C 1.23 0.91 -2.96; C -2.44 1.09 2.02; N 0.05 -0.44 3.34; H -2.86 0.10 1.86; Si -2.66 2.08 0.49; H 2.05 0.19 -2.90; Si -0.95 -2.55 -2.30; H -3.49 -0.94 0.38; H 3.63 -1.02 -0.20; Si -0.76 -1.94 3.20; Si -0.22 0.05 -3.84; Si -1.78 -3.44 0.46; H -3.62 1.45 -0.46"}}, "barrier_to_diffusion_eV": {"r²SCAN+rVV10": 1.47, "rev-vdW-DF2": 1.47, "PBE0-D3(BJ)": 1.53, "r²SCAN": 1.5}, "the_step_across_that_top_in_r²SCAN+rVV10": {"gas's_move_Å": 5.4, "film's_largest_move_Å": 0.4, "smallest_ring_found_that_the_gas_passes_through": "Si₈C₄N₄", "top_above_the_minima_on_its_two_sides,_at_the_relaxations'_settings_eV": [0.11, 1.44]}}, "cell 5": {"search": "The potential tried 71 windows and relaxed 25 hops among 27 sites, in 20,716 force calls. The path repeats after 11.3 Å. DFT was run at 1 of its 4 tops, and at 1 of rival paths.", "highest_top": {"energy_above_the_free_gas_eV": {"r²SCAN+rVV10": 0.35, "rev-vdW-DF2": 0.45, "PBE0-D3(BJ)": 0.42, "r²SCAN": 0.59}, "r²SCAN+rVV10": {"it_is": "a converged saddle", "zero-point_energy_above_the_free_gas's_eV": 0.04, "gas's_wavenumbers_per_cm": [90, 100, 190, 250, 1590], "gas's_bonds_Å": [1.226], "nearest_contacts_Å": "O···H 1.95, O···H 2.45, O···H 2.45, O···N 2.65, O···H 2.90, O···C 2.92", "gas's_Bader_charge": -0.06, "gas's_share_of_its_free_spin": 0.97, "from_its_centre_to_the_untouched_film's_nearest_atom_Å": 1.83, "film's_largest_move_Å": "H 0.32", "film's_strain_energy_eV": 0.2, "film's_bonds_changed": "none", "gas's_atoms_from_its_centre_Å": "O -0.49 0.26 0.27; O 0.49 -0.26 -0.27", "film's_atoms_within_4_Å_of_that_centre": "H -0.22 -0.81 1.89; H 1.67 1.64 0.73; H -1.79 0.02 -1.80; N -1.09 0.56 -2.30; C 0.41 -1.51 2.41; Si -0.85 2.22 -2.04; H -1.87 -2.29 1.27; Si 1.76 -2.37 1.42; H 2.86 -1.43 0.93; H 1.09 -0.09 -3.20; C -0.18 3.32 -0.63; H 0.99 -0.90 3.13; N 1.20 -3.21 -0.04; Si 1.53 3.08 0.38; Si -0.31 -0.08 -3.66; C -1.80 -3.24 0.72; N -3.06 -1.61 -1.71; H -3.82 0.67 -0.67"}}, "barrier_to_diffusion_eV": {"r²SCAN+rVV10": 0.64, "rev-vdW-DF2": 0.72, "PBE0-D3(BJ)": 0.61, "r²SCAN": 0.65}, "the_step_across_that_top_in_r²SCAN+rVV10": {"gas's_move_Å": 5.5, "film's_largest_move_Å": 0.1, "smallest_ring_found_that_the_gas_passes_through": "Si₁₀C₅N₅", "larger_ring_found_around_the_gas_at_the_top": "Si₁₁C₇N₄", "top_above_the_minima_on_its_two_sides,_at_the_relaxations'_settings_eV": [0.55, 0.46]}}}, "notes_on_the_results": {"doubts": ["The gas broke up or bonded to the film in r²SCAN+rVV10's runs at 3 of 22 sites and tops. Those runs are left out. Many starts force it into tight places, so that share isn't a likelihood. Such a reaction could hold it more tightly, or carry it through in another form. A path also has to go round any hop in which it reacts, which can make the barrier far higher.", "There is no value in cell 2. r²SCAN+rVV10 was run at 2 of the proposed tops, which left no path whose highest top it had converged. The gas reacted at 1.", "There is no value in cell 4. The learned potential found no endless path on which the gas that it was shown stays whole, so DFT had none to try.", "A cell with no path may be one of the higher ones, which would leave the medians too low.", "At cell 1's highest top, r²SCAN+rVV10's gap is only 0.20 eV, so another electronic state may be lower."]}, "run_times": ["r²SCAN+rVV10 relaxation and vibrations of the free gas, in VASP (2 atoms): 442 s on 16 vCPUs (AMD EPYC).", "single points in r²SCAN+rVV10, then rev-vdW-DF2, then r²SCAN, then PBE0-D3(BJ), in VASP, 14 runs (2 to 134 atoms): 340 to 10,805 s each on 16 vCPUs (AMD EPYC, Intel Xeon).", "r²SCAN+rVV10 relaxation of the film alone, in VASP, 6 runs (132 atoms): 171 to 448 s each on 16 vCPUs (AMD EPYC).", "the search for sites and paths with the learned potential PET-MAD-S 1.6, 5 runs (134 atoms): 1,841 to 4,767 s each on 16 vCPUs (AMD EPYC).", "r²SCAN+rVV10 relaxation of the gas at a site, in VASP, 14 runs (134 atoms): 363 to 11,370 s each on 16 vCPUs (AMD EPYC, Intel Xeon).", "r²SCAN+rVV10 search for the saddle at a top, in VASP, 8 runs (134 atoms): 918 to 1,559 s each on 16 vCPUs (AMD EPYC, Intel Xeon).", "r²SCAN+rVV10 relaxations from both sides of the highest top, in VASP, 3 runs (134 atoms): 2,659 to 3,819 s each on 16 vCPUs (AMD EPYC).", "single points in r²SCAN+rVV10, in VASP, 8 runs (132 atoms): 193 to 627 s each on 16 vCPUs (AMD EPYC, Intel Xeon).", "r²SCAN+rVV10 vibrations of the gas in the held film, in VASP, 7 runs (134 atoms): 1,017 to 1,929 s each on 16 vCPUs (AMD EPYC, Intel Xeon).", "the gas's vibrations in the held film, in VASP, with no result as it passed its time limit: 14,404 s on 16 vCPUs (AMD EPYC).", "r²SCAN+rVV10 vibrations of the gas in the held film, in VASP (134 atoms): 7,543 s on 32 vCPUs (AMD EPYC)."]}